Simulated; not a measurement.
{"formula": "Ba2Pd3Ga4Ge", "space_group": "P-4m2", "property": "relaxed structure and formation energy", "method": {"name": "r²SCAN", "program": "dft", "known_error": "On alloys and other crystals with few anions or none in our tests, it missed measured formation enthalpies by 0.05 eV per atom and volumes by 1.5% on average. Its competing phases and elements may have used any of our builds. Put on one zero, their energies agreed within 0.13 meV per atom in nine of ten, but about one magnetic run in fifty ended in another state."}, "notes": ["A learned potential took the relaxation's first steps, and DFT finished it. No distortion of lower symmetry was looked for, except any that an order of spins or orbitals brings, so the crystal may be unstable against one.", "The hull is built from a list of measured and predicted phases of these elements, in the same method. Most of those were relaxed by a learned potential and then loosely by DFT, which in a few left the potential's cell as it was.", "In our tests the cohesive energies of 22 transition metals missed by 0.4 eV per atom on average, and a compound carries its elements' errors in proportion.", "The states at the Fermi level are averaged over about 0.1 eV.", "A label such as Pd1 counts that element's sites, in the structure's order.", "Our list of phases has no other structure of this formula, so none was compared."], "structure": {"cell": {"a": 4.511, "c": 10.582}, "sites": [["Ba", "2g", 0, 0.5, 0.2481], ["Pd", "1a", 0, 0, 0], ["Pd", "2g", 0, 0.5, 0.6204], ["Ga", "1c", 0.5, 0.5, 0.5], ["Ga", "1d", 0, 0, 0.5], ["Ga", "2g", 0, 0.5, 0.8693], ["Ge", "1b", 0.5, 0.5, 0]], "relaxed_in": "r²SCAN", "before_relaxation": {"source": "a calculated one from the Alexandria database", "space_group": "P-4m2", "cell": {"a": 4.551, "c": 10.695}, "sites": [["Ba", "2g", 0, 0.5, 0.2469], ["Pd", "1a", 0, 0, 0], ["Pd", "2g", 0, 0.5, 0.6205], ["Ga", "1c", 0.5, 0.5, 0.5], ["Ga", "1d", 0, 0, 0.5], ["Ga", "2g", 0, 0.5, 0.8689], ["Ge", "1b", 0.5, 0.5, 0]]}}, "values": {"formation_energy_eV_per_atom": -0.632, "energy_above_hull_meV_per_atom": 68, "cohesive_energy_eV_per_atom": 3.79, "band_gap_eV": 0.0, "states_at_fermi_level_per_eV_per_atom": 0.52, "unenhanced_sommerfeld_coefficient_mJ_per_K2_per_mol_of_atoms": 1.22, "density_g_per_cm3": 7.29, "volume_Å3_per_atom": 21.53, "magnetic_order": "none", "dimensions_of_bonding": 3, "is_polar": false, "nearest_neighbours_Å": {"Pd–Ga": 2.59, "Ga–Ge": 2.65, "Ba–Ga": 3.42}, "neighbours": {"Ba": "8 Ga (4 at 3.42 and 4 at 3.49 Å), 6 Pd (2 at 3.46 and 4 at 3.48 Å) and 2 Ge at 3.46 Å", "Pd1": "4 Ga at 2.65 Å, 4 Ge at 3.19 Å and 4 Ba at 3.46 Å [distorted cuboctahedron]", "Pd2": "5 Ga (4 at 2.59 and 1 at 2.63 Å) and 4 Ba at 3.48 Å", "Ga1 and Ga2": "4 Pd at 2.59 Å, 4 Ga at 3.19 Å and 4 Ba at 3.49 Å", "Ga3": "3 Pd (1 at 2.63 and 2 at 2.65 Å), 2 Ge at 2.65 Å and 4 Ba at 3.42 Å", "Ge": "4 Ga at 2.65 Å, 4 Pd at 3.19 Å and 4 Ba at 3.46 Å [distorted cuboctahedron]"}, "lowest_mixture_of_other_formulas": [{"formula": "Ba3Ga4Ge2", "space_group": "C2/m", "share_of_atoms": 0.386, "formation_energy_eV_per_atom": -0.644, "structure_is_from": "Alexandria"}, {"formula": "BaPd3Ga2", "space_group": "Imma", "share_of_atoms": 0.343, "formation_energy_eV_per_atom": -0.776, "structure_is_from": "our own calculations"}, {"formula": "PdGa", "space_group": "P2_13", "share_of_atoms": 0.229, "formation_energy_eV_per_atom": -0.656, "structure_is_from": "the Materials Project"}, {"formula": "BaPdGe", "space_group": "P2_13", "share_of_atoms": 0.043, "formation_energy_eV_per_atom": -0.822, "structure_is_by_analogy": true}], "energy_above_that_mixture_meV_per_atom": 68}, "notes_on_the_results": {"notes": ["The formation energy is relative to bcc Ba, fcc Pd (ferromagnetic in r²SCAN, unlike the real metal; the moments lower that metal by about 10 meV per Pd atom), α-Ga and diamond Ge.", "No lower state came from starting with parallel spins."]}, "run_times": {"relaxation_and_ground_state": ["The learned potential PET-MAD, first guess at the structure, which DFT may not use (10 atoms): 10 s on 4 vCPUs (AMD EPYC).", "r²SCAN single point, 5 runs (10 atoms): from 14 s (144 k-points, light settings) to 28 s (384 k-points) on 4 vCPUs (AMD EPYC), summing to 1.9 min.", "r²SCAN relaxation (10 atoms, 196 k-points, 6 steps): 12 s on 16 vCPUs (AMD EPYC).", "r²SCAN single point with band energies (10 atoms, 196 k-points, bands at 121 k-points): 16 s on 16 vCPUs (AMD EPYC).", "Together these used 16 vCPU-minutes."]}}